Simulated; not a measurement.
{"formula": "InSe3", "space_group": "P1", "property": "dielectric response", "method": {"name": "r²SCAN perturbation theory for the field, and r²SCAN+rVV10 finite displacements for the vibrations, at 0 K", "program": "dft", "known_error": "In our tests against measurements, in r²SCAN, electronic permittivities of main-group and closed-shell compounds were typically 4% too high (65 crystals), and static ones under 20 were 4% off (85, mostly measured at room temperature)."}, "notes": ["In our tests on crystals that have gaps under 1.5 eV and no Pb or Bi, the electronic permittivity was up to 40% off.", "The indices and the reflectance, at normal incidence, hold well below the gap and above the vibrations, and the polarisability is by Clausius and Mossotti's relation. A single permittivity is a mean over directions, and the single index and the reflectance follow from the mean electronic permittivity. The principal indices are listed lowest first, and the birefringence is their spread.", "Tensors have x along a and y in the plane of a and b, and a Born tensor is that of the atom at its site's listed position, with a row for each direction of the field. An element's sites are numbered in the structure's order.", "The listed frequencies are harmonic, at Γ and transverse, with each degenerate set given once. Stability away from Γ wasn't calculated.", "The static permittivity is for a cell that keeps its shape, so it leaves out any part from a piezoelectric strain."], "caution": "Some of these results are doubtful; see the notes after them.", "structure": {"cell": {"a": 3.958, "b": 7.091, "c": 8.586, "alpha": 71.81, "beta": 88.46, "gamma": 80.68}, "sites": [["In", "1a", 0, 0, 0], ["In", "1a", 0.4626, 0.276, 0.6024], ["Se", "1a", 0.033, 0.3248, 0.2339], ["Se", "1a", 0.3261, 0.5425, 0.3147], ["Se", "1a", 0.4531, 0.0375, 0.2218], ["Se", "1a", 0.5684, 0.7863, 0.912], ["Se", "1a", 0.5727, 0.9018, 0.621], ["Se", "1a", 0.9267, 0.3548, 0.7749]], "relaxed_in": "r²SCAN+rVV10", "starting_structure": "a calculated one from the Alexandria database"}, "values": {"static_permittivity": 13.7, "electronic_permittivity": 8.94, "ionic_permittivity": 4.78, "refractive_index": 2.99, "principal_refractive_indices": [2.735, 3.101, 3.12], "birefringence": 0.386, "reflectance_below_the_gap": 0.249, "electronic_polarisability_Å3_per_formula_unit": 19.6, "static_permittivity_tensor": [[17.9, -1.59, -2.1], [-1.59, 9.53, 1.66], [-2.1, 1.66, 13.7]], "electronic_permittivity_tensor": [[9.62, -0.15, 0.11], [-0.15, 7.8, 0.77], [0.11, 0.77, 9.41]], "born_charges_e": [{"site": "In1", "mean": 3.03, "tensor": [[3.86, -0.23, -0.38], [-0.15, 2.24, 0.28], [0.01, 0.34, 2.99]]}, {"site": "In2", "mean": 2.71, "tensor": [[3.07, -0.08, -0.09], [-0.02, 1.53, 0.39], [0.11, -0.88, 3.52]]}, {"site": "Se1", "mean": 0.91, "tensor": [[2.12, -0.44, -0.08], [-0.56, 1.09, 0.12], [0, 0.69, -0.48]]}, {"site": "Se2", "mean": -1.64, "tensor": [[-2.04, 0.13, 0.03], [0.38, -0.97, 0.06], [-0.07, 0.31, -1.93]]}, {"site": "Se3", "mean": -1.89, "tensor": [[-2.5, 0.33, -0.06], [0.3, -1.49, -0.48], [-0.18, -0.85, -1.68]]}, {"site": "Se4", "mean": -1.1, "tensor": [[-1.66, 0.06, 0.26], [0.09, -0.61, -0.52], [-0.13, -0.46, -1.03]]}, {"site": "Se5", "mean": -0.29, "tensor": [[-0.47, 0.21, 0.2], [-0.06, -0.98, 0.19], [0.22, 0.34, 0.59]]}, {"site": "Se6", "mean": -1.73, "tensor": [[-2.39, 0.02, 0.11], [0.02, -0.81, -0.03], [0.04, 0.5, -1.98]]}], "infrared_active_frequencies_cm-1": [27, 46, 48, 55, 58, 75, 90, 93, 100, 108, 146, 159, 165, 170, 174, 192, 208, 215, 222, 253, 262], "permittivity_that_each_adds": [0.62, 0.15, 0.08, 0.75, 0.15, 0.23, 0.16, 0.1, 0.34, 0.22, 0.17, 0.5, 0.28, 0.09, 0.3, 0.2, 0.17, 0.1, 0.11, 0.02, 0.03], "other_optical_frequencies_cm-1": [], "highest_polar_longitudinal_frequency_cm-1": 263}, "ground_state": {"method": "r²SCAN+rVV10", "program": "dft", "energy_above_hull_meV_per_atom": 84, "magnetic_order": "none"}, "notes_on_the_results": {"notes": ["Light that passes straight through the layers has indices of 3.096 and 3.120, which differ by 0.024. The least direct gap is only 0.51 eV in r²SCAN+rVV10, whose gaps are usually too narrow, so the electronic permittivity and the figures that grow with it may be too large. In our tests r²SCAN's ε∞ was 7% above measurement in GaAs, but 29% in Cu₂O, whose band edge has d states.", "For a field straight across the layers the static permittivity is 8.95. Of the 4.78 that the ions add to the mean permittivity, 0.75 comes from the vibration at 55 cm⁻¹ (kinetic energy 70% Se and 30% In), 0.62 from that at 27 cm⁻¹ (91% Se) and 0.50 from that at 159 cm⁻¹ (61% Se and 39% In). The polar vibrations' mean frequency, weighted by what each adds and taken over inverse squares, is 58 cm⁻¹.", "The lowest optical vibration's kinetic energy is 91% Se, and the highest one's 99% Se.", "The remaining notes are on the crystal's structure and ground state.", "Another structure of this formula, one from Alexandria in space group P1 too but with its atoms arranged differently, lies 22 meV per atom below the crystal.", "In r²SCAN+rVV10, a gap as narrow as this crystal's is often half the real one, or less."]}, "run_times": {"this_property": ["r²SCAN+rVV10 finite-difference Γ-point phonons with their ground state (8 atoms, 192 k-points): 5.6 min on 16 vCPUs (AMD EPYC).", "r²SCAN DFPT permittivity and Born charges with their ground state (8 atoms, 192 k-points, 624-point k-mesh for the density and further k-points of its own for the field's response): 5.5 min on 16 vCPUs (AMD EPYC).", "Together these used 2.9 vCPU-hours."]}}